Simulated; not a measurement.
{"formula": "Sr2LaRuO6", "space_group": "P2_1/c", "property": "altermagnetism and spin splitting", "method": {"name": "r²SCAN", "program": "dft", "known_error": "Its classing of a given order agreed with a second analysis for all 137 antiferromagnets in our tests, and r²SCAN overstated the largest splitting by 40% in the one metal that we set against photoemission (Yang et al., arXiv:2405.12575)."}, "notes": ["These values belong to the calculated collinear order, which may well not be the real one, and another order would have others.", "A mean splitting is over a k-mesh with points where symmetry allows no splitting, which in our tests made it typically 5% too low, and can hide most of a small one.", "The remaining notes are on the crystal's structure and ground state.", "r²SCAN can choose the wrong magnetic order, or give one to a crystal that really has none."], "caution": "Some of these results are doubtful; see the notes after them.", "structure": {"cell": {"a": 5.857, "b": 5.997, "c": 10.134, "beta": 124.49}, "sites": [["Sr", "4e", 0.2641, 0.0468, 0.7502], ["La", "2a", 0, 0, 0], ["Ru", "2d", 0.5, 0, 0.5], ["O", "4e", 0.1832, 0.0331, 0.2761], ["O", "4e", 0.2784, 0.6858, 0.0466], ["O", "4e", 0.3742, 0.2314, 0.054]], "relaxed_in": "r²SCAN", "starting_structure": "a calculated one from the Alexandria database"}, "values": {"is_altermagnet": true, "largest_spin_moment_within_a_sphere_μB": 1.63, "wave_type": "d", "mean_splitting_in_the_top_1_eV_of_filled_states_eV": 0.02, "mean_splitting_in_the_bottom_1_eV_of_empty_states_eV": 0.012, "largest_splitting_in_those_filled_states_eV": 0.125, "is_clearly_below_other_sorts_of_order": false, "best_other_order_less_best_altermagnet_meV_per_magnetic_atom": 0.0}, "ground_state": {"method": "r²SCAN", "program": "dft", "energy_above_hull_meV_per_atom": 25, "magnetic_order": "antiferromagnetic"}, "notes_on_the_results": {"notes": ["In the calculated order, spins are parallel out to 5.86 Å, and opposed in all of the Ru–Ru pairs at 5.89 Å and in all at 5.95 Å. The real crystal's pattern can be another.", "It is an altermagnet, of d-wave type. No translation or inversion takes one spin's atoms to the other's, but a twofold screw rotation does. So the two spins' bands are split, with a sign that changes across two surfaces through Γ. Of the orders that were searched, the best that isn't an altermagnet lies within 0.5 meV per Ru of it, which is too close to rank. That compares the best order of each sort on the structure and k-points of the search's rougher runs, and so leaves out what each gains by relaxing. The two oppose about the same shares of the near pairs of spins, so a list of orders by those shares may show them as one. An order that alternates from cell to cell is no altermagnet. For each of the 7 distinct ways to double the cell, the one that is most like this order was also run, with no atom moved from this order's own relaxed structure. The lowest of those, which alternates across the (110) planes, lies within 0.5 meV per Ru of it, which is too close to rank. The energy that is given for the best other order counts the lowest of the doubled cells too.", "The splittings leave out spin–orbit coupling, and are between each band and the same band of the other spin at its k-point. The largest splitting found in the top 1 eV of the filled states is 0.12 eV, between −0.87 and −0.75 eV from the valence top, at a point near k = (0.3, 0.3, −0.17). Bands are paired in order of energy, which understates a splitting where they cross. Here k is in the reciprocal axes of the conventional cell.", "The remaining notes are on the crystal's structure and ground state.", "Without a U, the gap in r²SCAN of a compound with moments on an open d shell can be several times too narrow.", "The ground state leaves out spin–orbit coupling, which is strong on Ru, and can change or remove the moments, and with them the order and any gap."]}, "run_times": {"this_property": ["r²SCAN single point, 8 runs (spin-polarised): from 21 s (20 atoms, 64 k-points) to 41 s (40 atoms, 32 k-points) on 16 vCPUs (AMD EPYC), summing to 4.2 min."]}}